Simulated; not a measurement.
{"formula": "MgZn2(AsO4)2", "space_group": "P2_1/c", "property": "point defect", "of": {"defect": "Mg vacancy"}, "method": {"name": "HSE06 supercell at one k-point, with the atoms held where r²SCAN left them after a search in PBEsol, and corrected for its size", "program": "VASP 6.6.1, with our DFT code for the band gap and the permittivities, and pydefect 0.10.1 for the correction", "known_error": "This sort of defect wasn't checked systematically, but donors' levels deeper than 0.1 eV were 0.3 eV from measured ones on average, and anion vacancies' 0.5 eV; it binds localised holes less deeply than our study in r²SCAN, by up to 2 eV in the widest gaps."}, "notes": ["Charges from +4 to −2 were calculated, in a supercell of 78 atoms whose images lie 9.9 Å apart. There, at one mean-value k-point, away from Γ, VASP relaxed 43 defect structures with PBEsol, and then, with r²SCAN, the best at each charge that the defect held. A relaxation stops, often at its first step in the second functional, once it is predicted to gain under 4 meV more in the first or 8 meV in the second, and that gain is counted. One that runs out of steps may have up to 50 meV left. The size correction (after Kumagai and Oba) uses a static permittivity of 6.4 to 8.3 by axis.", "The remaining notes are on the crystal's structure and ground state.", "The gap in r²SCAN is typically 20 to 30% too narrow, by our tests."], "caution": "Some of these results are doubtful; see the notes after them.", "structure": {"cell": {"a": 5.296, "b": 8.401, "c": 8.871, "beta": 119.76}, "sites": [["Mg", "2a", 0, 0, 0], ["Zn", "4e", 0.0175, 0.1388, 0.6127], ["As", "4e", 0.3536, 0.6939, 0.3062], ["O", "4e", 0.1762, 0.6278, 0.7436], ["O", "4e", 0.2132, 0.5668, 0.1357], ["O", "4e", 0.2753, 0.6365, 0.4595], ["O", "4e", 0.2847, 0.1982, 0.1155]], "relaxed_in": "r²SCAN", "starting_structure": "a calculated one from the Materials Project"}, "values": {"stable_charges": null, "transition_levels": null}, "ground_state": {"method": "r²SCAN", "program": "our DFT code", "energy_above_hull_meV_per_atom": 0, "magnetic_order": "none"}, "notes_on_the_results": {"notes": ["VASP then ran HSE06 on seven of the defect's structures and on the perfect cell, with the atoms held. Those are the states that were stable in r²SCAN or might become so, and the hybrid hasn't tested any other charge. The valence-band top is the perfect cell's highest level, moved by r²SCAN's step from its k-point to the true top, and the gap of 4.9 eV is HSE06's by our DFT code.", "Its levels in HSE06 aren't settled, since not every run finished soundly.", "Counting from the valence-band top, the study from r²SCAN's energies, in the same gap, has (+3/−1) unsettled at 1.25 eV; (−1/−2) at 2.32 eV. That study's energy at a charge of −1 isn't plain r²SCAN's, whose self-interaction tends to spread a carrier. The trapped hole's energy is taken from its orbital, as calculated in the same structure without that carrier.", "These further numbers aren't settled. By HSE06's own states, at +3, +2, +1, 0, −1 and −2, (+3/+2) lies 1.06 eV above the valence-band top, (+2/0) lies 1.28 eV above the valence-band top, the metastable (−1/−2) lies 1.59 eV above the valence-band top and (0/−2) lies 1.83 eV above the valence-band top."]}, "run_times": {"this_property": ["Our DFT code, r²SCAN single point (26 atoms, 36 k-points): 28 s on 4 vCPUs (Intel Xeon).", "Our DFT code, HSE06 single point with band energies (26 atoms, 20 k-points, bands at 4 k-points): 2.4 min on 16 vCPUs (Intel Xeon).", "Our DFT code, r²SCAN single point with band energies (26 atoms, 60 k-points, bands at 4 k-points): 6 s on 16 vCPUs (AMD EPYC).", "Our DFT code, r²SCAN DFPT Γ-point phonons, permittivity and Born charges with their ground state (26 atoms, 36 k-points, further k-points of its own for the field's response): 1.9 min on 16 vCPUs (Intel Xeon).", "pydefect, finite-size charge corrections, 50 runs: 2 to 5 s each on 4 vCPUs, summing to 2.2 min.", "Its runs, timed or not, include those on the perfect crystal, and the semilocal search for the defect's structures."]}}